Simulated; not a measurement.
{"formula": "KCd4V3O12", "space_group": "Cc", "property": "band gap under pressure", "method": {"name": "r²SCAN, from cells of slightly less and more volume with the shape and atoms relaxed, at 0 K", "program": "dft", "known_error": "In our tests of r²SCAN on nine mostly stiff crystals without moments, the gap's dE/d ln V was on average 1.0 eV from the measured one and its dE/dP 7 meV per GPa, though a soft crystal's error per GPa can be many times that."}, "notes": ["The remaining notes are on the crystal's structure and ground state.", "In a chromate or an alkali metal's vanadate, the gap in r²SCAN can be too wide, as four were by 15 to 23% in our tests."], "structure": {"cell": {"a": 12.958, "b": 13.515, "c": 7.068, "beta": 115.24}, "sites": [["K", "4a", 0.0006, 0.0335, -0.0001], ["Cd", "4a", 0.0035, 0.2655, 0.5068], ["Cd", "4a", 0.2229, 0.1611, 0.3956], ["Cd", "4a", 0.2795, 0.342, 0.0991], ["Cd", "4a", 0.4809, 0.006, 0.7883], ["V", "4a", 0.0011, 0.2972, 1.0001], ["V", "4a", 0.2378, 0.1085, 0.8866], ["V", "4a", 0.2672, 0.3881, 0.611], ["O", "4a", 0.0463, 0.2252, 0.2184], ["O", "4a", 0.0963, 0.3793, 0.9769], ["O", "4a", 0.1209, 0.3987, 0.5377], ["O", "4a", 0.1632, 0.1665, 0.6511], ["O", "4a", 0.1739, 0.0011, 0.3751], ["O", "4a", 0.2212, 0.1769, 0.0721], ["O", "4a", 0.2888, 0.321, 0.4272], ["O", "4a", 0.3297, 0.4992, 0.6266], ["O", "4a", 0.3411, 0.3285, 0.8475], ["O", "4a", 0.3862, 0.0908, 0.959], ["O", "4a", 0.4054, 0.1177, 0.5201], ["O", "4a", 0.4571, 0.2748, 0.2806]], "relaxed_in": "r²SCAN", "starting_structure": "a calculated one from the Materials Project"}, "values": {"gap_slope_with_pressure_meV_per_GPa": 10.9, "gap_slope_with_log_volume_eV": -1.01, "least_direct_gap_slope_with_log_volume_eV": -1.45, "hydrostatic_bulk_modulus_GPa": 92.9}, "ground_state": {"method": "r²SCAN", "program": "dft", "energy_above_hull_meV_per_atom": 0, "band_gap_eV": 2.89, "magnetic_order": "none"}, "notes_on_the_results": {"notes": ["With 2% less and more volume (steps of 0.02 in ln V), and the shape and atoms relaxed, the pressure changes by +1.95 and −1.76 GPa, which is a bulk modulus of 92.9 GPa. Each 1% of volume changes a by 0.35%, b by 0.35% and c by 0.34%, and the angles too.", "The r²SCAN gap changes by +17 meV when squeezed and by −24 meV when stretched, so dE/d ln V is −1.01 eV and dE/dP is 10.9 meV per GPa.", "The least direct gap changes by +25 meV when squeezed and by −33 meV when stretched, so its dE/d ln V is −1.45 eV and its dE/dP is 15.6 meV per GPa."]}, "run_times": {"this_property": ["r²SCAN relaxation in a fixed cell, 7 runs (40 atoms, 90 k-points): from 54 s (2 steps) to 4.3 min (5 steps) on 16 vCPUs, summing to 19 min.", "r²SCAN single point with band energies, 3 runs (40 atoms, 18 k-points, bands at 42 k-points): 31 to 81 s each on 16 vCPUs (Intel Xeon), summing to 3.0 min.", "Together these used 5.7 vCPU-hours."]}}